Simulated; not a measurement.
{"formula": "Sr2ZnSbN", "space_group": "P2_1/m", "property": "band gap under pressure", "method": {"name": "r²SCAN+rVV10, from cells of slightly less and more volume with the shape and atoms relaxed, at 0 K", "program": "dft", "known_error": "In our tests of r²SCAN on nine mostly stiff crystals without moments, the gap's dE/d ln V was on average 1.0 eV from the measured one and its dE/dP 7 meV per GPa, though a soft crystal's error per GPa can be many times that."}, "notes": ["The slopes leave out spin–orbit coupling, which can change them.", "The remaining notes are on the crystal's structure and ground state.", "Without spin–orbit coupling, a narrow gap in r²SCAN+rVV10 of a compound of Sb, Te, Hg or Tl can be too wide as well as too narrow."], "structure": {"cell": {"a": 7.069, "b": 4.184, "c": 8.776, "beta": 108.42}, "sites": [["Sr", "2e", 0.1888, 0.25, 0.3687], ["Sr", "2e", 0.1959, 0.25, 0.9686], ["Zn", "2e", 0.5506, 0.25, 0.7585], ["Sb", "2e", 0.68, 0.25, 0.3011], ["N", "2e", 0.8327, 0.25, 0.8316]], "relaxed_in": "r²SCAN+rVV10", "starting_structure": "a calculated one from the Alexandria database"}, "values": {"gap_slope_with_pressure_meV_per_GPa": -20.1, "gap_slope_with_log_volume_eV": 1.02, "least_direct_gap_slope_with_log_volume_eV": 1.12, "hydrostatic_bulk_modulus_GPa": 50.8}, "ground_state": {"method": "r²SCAN+rVV10", "program": "dft", "energy_above_hull_meV_per_atom": 0, "band_gap_eV": 0.66, "band_gap_with_spin_orbit_eV": 0.64, "magnetic_order": "none"}, "notes_on_the_results": {"notes": ["With 2% less and more volume (steps of 0.02 in ln V), and the shape and atoms relaxed, the pressure changes by +1.06 and −0.97 GPa, which is a bulk modulus of 50.8 GPa. Each 1% of volume changes a by 0.31%, b by 0.24% and c by 0.49%, and the angles too.", "The r²SCAN+rVV10 gap changes by −21 meV when squeezed and by +20 meV when stretched, so dE/d ln V is 1.02 eV and dE/dP is −20.1 meV per GPa.", "The least direct gap changes by −23 meV when squeezed and by +22 meV when stretched, so its dE/d ln V is 1.12 eV and its dE/dP is −22.1 meV per GPa."]}, "run_times": {"this_property": ["r²SCAN+rVV10 relaxation in a fixed cell, 7 runs (10 atoms, 144 k-points): from 9 s (1 step) to 21 s (4 steps) on 16 vCPUs (AMD EPYC), summing to 1.8 min.", "r²SCAN+rVV10 single point with band energies, 3 runs (10 atoms, 96 k-points): from 8 s (bands at 48 k-points) to 9 s (bands at 49 k-points) on 16 vCPUs (AMD EPYC), summing to 26 s.", "Together these used 35 vCPU-minutes."]}}